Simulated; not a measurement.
{"formula": "AlP", "space_group": "F-43m", "property": "relaxed structure and ground state", "method": {"name": "B3LYP", "program": "dft", "in_general": "The crystal is relaxed with density functional theory in a plane-wave PAW code, using B3LYP, a hybrid functional that was fitted to molecules, with a fifth of exact exchange, with spin. DFT starts from a learned potential's guess (PET-MAD or PET-OMat) where that lies near the starting structure, and from the starting structure too where the guess goes far. A few collinear magnetic orders are tried wherever a moment survives, and the relaxation keeps the starting symmetry unless such an order lowers it. All this is at 0 K, for perfectly ordered crystals, without zero-point energy, spin–orbit coupling, a Hubbard U or long-range dispersion forces. Here r²SCAN relaxes each crystal first and searches its magnetic orders. B3LYP then relaxes it again on a coarser k-mesh, and its energy is corrected to the usual mesh by the change that r²SCAN shows between the two. In HSE06, where we tested it, that leaves an error of about 2 meV per atom in an insulator, and up to 20 in a metal. Where both functionals give a crystal no moments and a gap of over 0.15 eV, and r²SCAN shows that the coarser mesh displaces its structure, that is corrected in the same way."}, "structure": {"cell": {"a": 5.518}, "sites": [["Al", "4a", 0, 0, 0], ["P", "4c", 0.25, 0.25, 0.25]], "relaxed_in": "B3LYP", "starting_structure": "a measured one from the Crystallography Open Database", "before_relaxation": {"space_group": "F-43m", "cell": {"a": 5.451}, "sites": [["Al", "4a", 0, 0, 0], ["P", "4c", 0.25, 0.25, 0.25]]}}, "values": {"volume_Å3_per_atom": 21.01, "density_g_per_cm3": 2.29, "formation_energy_eV_per_atom": -0.959, "band_gap_eV": 2.99, "least_direct_gap_eV": 4.38, "magnetic_order": "none"}, "measured": ["Measured at an unlisted temperature: a = 5.451 Å (Wyckoff, Crystal Structures, volume 1, 1963; COD 9008831). That cell is probably in the old kX units, and so may be 0.2% too short. The relaxed volume is 3.7% larger."], "notes_on_the_results": {"notes": ["Relaxed AlP: space group F-43m, 2 atoms in the primitive cell, 21.01 Å³ per atom, 2.29 g/cm³", "Neighbours: Al has 4 P at 2.39 Å [AlP₄ tetrahedron]. P has 4 Al at 2.39 Å. The shortest Al–Al distance is 3.90 Å.", "Formation energy: −0.959 eV per atom, from fcc Al (space group Fm-3m) and black P (space group Cmce; measured enthalpies start from red P or else from white P, which lies higher).", "Magnetism: no moments.", "r²SCAN had relaxed the crystal to 20.56 Å³ per atom.", "Band gap (B3LYP): 2.99 eV, indirect, from Γ to X. The least direct gap is 4.38 eV, at Γ. On this structure r²SCAN's gap is 1.96 eV, and its least direct gap is 3.71 eV."]}, "run_times": {"this_calculation": ["The learned potential PET-MAD, first guess at the structure, which DFT may not use (2 atoms): 13 s on 4 vCPUs (AMD EPYC).", "r²SCAN single point, 4 runs (2 atoms): from 1 s (1,024 k-points) to 5 s (6×6×6 k-mesh, spin-polarised) on 4 vCPUs (Intel Xeon), summing to 10 s.", "r²SCAN relaxation (2 atoms, 6×6×6 k-mesh, 4 steps): 4 s on 4 vCPUs (Intel Xeon).", "B3LYP relaxation (2 atoms, 5×5×5 k-mesh, 4 steps): 18 s on 16 vCPUs (Intel Xeon).", "r²SCAN single point with band energies, 4 runs (2 atoms, 6×6×6 k-mesh): from 1 s (bands at 20 k-points) to 3 s (bands at 68 k-points) on 4 vCPUs (Intel Xeon), summing to 6 s.", "B3LYP single point with band energies (2 atoms, 6×6×6 k-mesh, bands at 2 k-points): 3 s on 16 vCPUs (Intel Xeon).", "Together these used 7.8 vCPU-minutes."]}}